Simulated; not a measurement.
{"formula": "Al2SbAs", "space_group": "P-4m2", "property": "point defect", "of": {"defect": "interstitial Sb"}, "method": {"name": "r²SCAN+rVV10 supercell at one k-point, searched from several starting structures in PBEsol, corrected for its size, and set against HSE06's band edges, with the energies of the states that are stable or nearly so from a larger supercell of 96 atoms", "program": "VASP 6.6.1, with our DFT code for the band edges and the permittivity, and pydefect 0.10.1 for the correction", "known_error": "This sort of defect wasn't checked systematically, but donors' levels deeper than 0.1 eV were 0.4 eV from measured ones on average, and anion vacancies' 0.6 eV; formation energies were 0.5 eV off for Schottky and Frenkel pairs, nearly all in halides, and a like calculation of neutral oxygen vacancies was 0.8 eV off; those tests had no larger supercell."}, "notes": ["Charges from +3 to −3 were calculated, in a supercell of 48 atoms whose images lie 11.1 Å apart. There, at one mean-value k-point, away from Γ, VASP relaxed 50 defect structures with PBEsol, and then, with r²SCAN+rVV10, the best at each charge that the defect held. A relaxation stops, often at its first step in the second functional, once it is predicted to gain under 4 meV more in the first or 8 meV in the second, and that gain is counted. One that runs out of steps may have up to 50 meV left. The size correction (after Kumagai and Oba) uses a static permittivity of 11.0 to 11.2 by axis.", "The remaining notes are on the crystal's structure and ground state.", "Without spin–orbit coupling, a narrow gap in r²SCAN+rVV10 of a compound of Sb, Te, Hg or Tl can be too wide as well as too narrow.", "With spin–orbit coupling a gap in r²SCAN+rVV10 is usually too narrow, so it needn't be nearer the real one than the gap without."], "caution": "Some of these results are doubtful; see the notes after them.", "values": {"host_band_gap_eV": 1.33, "stable_charges": [3, 2, 1, 0, -1], "transition_levels": [{"charges": "+3/+2", "above_valence_band_eV": 0.23, "below_conduction_band_eV": 1.1}, {"charges": "+2/+1", "above_valence_band_eV": 0.29, "below_conduction_band_eV": 1.04}, {"charges": "+1/0", "above_valence_band_eV": 0.53, "below_conduction_band_eV": 0.8}, {"charges": "0/-1", "above_valence_band_eV": 1.06, "below_conduction_band_eV": 0.27}], "formation_energy_with_fermi_level_at_valence_band_top_eV": {"+3": 2.35, "+2": 2.58, "+1": 2.87, "0": 3.4, "-1": 4.46}, "formation_energy_with_fermi_level_in_mid_gap_eV": 3.4, "growth_for_these_energies": {"favours_the_defect": "most", "chemical_potentials_from_elements_at_0_K_eV": {"Sb": 0.0}, "in_equilibrium_with": ["the phases into which the crystal would decompose, in its place", "elemental Sb"]}, "opposite_growth": {"chemical_potentials_from_elements_at_0_K_eV": {"Sb": -0.47}, "in_equilibrium_with": ["the phases into which the crystal would decompose, in its place", "elemental Al", "solid AlAs from the Materials Project"], "adds_to_formation_energy_eV": 0.48}, "unpaired_electrons": {"+3": 0, "+2": 1, "+1": 0, "0": 1, "-1": 0}, "capture_of_a_carrier": {"charge_before": 1, "captures": "electron", "zero_phonon_line_eV": 0.8, "relaxation_energy_eV": 0.71, "mean_phonon_energy_meV": null, "huang_rhys_factor": null, "classical_barrier_to_nonradiative_capture_eV": null, "emission_peak_if_radiative_eV": null, "emission_width_at_300_K_eV": null}}, "structure": {"cell": {"a": 4.177, "c": 5.92}, "sites": [["Al", "2g", 0, 0.5, 0.2692], ["Sb", "1a", 0, 0, 0], ["As", "1c", 0.5, 0.5, 0.5]], "relaxed_in": "r²SCAN+rVV10", "starting_structure": "an ordered model of a disordered alloy, made by putting other elements into a structure from the Materials Project or the Crystallography Open Database and relaxing it with the learned potential PET-OMat"}, "ground_state": {"method": "r²SCAN+rVV10", "program": "our DFT code", "energy_above_hull_meV_per_atom": 37, "magnetic_order": "none"}, "repeats": [{"of": "the study of a defect", "report": ["Where the record gives no value, any figure that this repeat has for it isn't a value either.", "With r²SCAN+rVV10, our DFT code recomputed the charge states that are stable or nearly so, on VASP's structures, with its own PAW files and elemental energies. The conditions of growth, the permittivity and HSE06's shift of the band edges weren't recomputed. Our DFT code's orbitals weren't examined, so VASP's runs decide which states count, and which of them move with a band edge. The larger supercell wasn't repeated, so our DFT code's energies are the first one's, with the changes that VASP found in the larger. VASP's values are in brackets. Counting from the valence-band top, it has (+3/+2) at 0.22 eV (0.23 eV); (+2/+1) at 0.26 eV (0.29 eV); (+1/0) at 0.54 eV (0.53 eV); (0/−1) at 1.08 eV (1.06 eV). The defect's formation energy in mid-gap is 3.38 eV (3.41 eV), and its cost there from its element is 3.38 eV (3.41 eV), and its emission peaks at 0.08 eV (0.09 eV). The band is 0.45 eV wide (0.45 eV) at 300 K, but that keeps the phonons' energy from VASP's forces. The light is that of the transition that was picked from VASP's levels, and its relaxation is 0.71 eV (0.71 eV).", "The repeat doesn't remove any doubt that the notes give."], "run_times": {"this_calculation": ["Our DFT code, r²SCAN+rVV10 single point, 8 runs (1 k-point): from 16 s (48 atoms) to 39 s (49 atoms, spin-polarised) on 4 vCPUs (AMD EPYC), summing to 3.6 min.", "pydefect, finite-size charge corrections, 6 runs: 2 s each on 4 vCPUs (AMD EPYC), summing to 12 s.", "Our DFT code, r²SCAN+rVV10 single point with band energies, 3 runs (4 atoms, 245 k-points): from 6 s (bands at 4 k-points) to 8 s (bands at 26 k-points) on 4 vCPUs (AMD EPYC), summing to 21 s.", "Together these used 16 vCPU-minutes."]}}], "notes_on_the_results": {"notes": ["Aligned by the mean electrostatic potential, HSE06's valence-band top lies 0.22 eV below r²SCAN+rVV10's, and its conduction-band bottom 0.09 eV above r²SCAN+rVV10's, whose gap is 1.02 eV with the supercell's settings. These values leave out spin–orbit coupling, which narrows the ground state's gap by 0.17 eV. Unless it is said below, a deep level stays put while those edges move, so its depth changes by that edge's shift.", "With r²SCAN+rVV10, VASP also relaxed the states that are stable or nearly so in a larger supercell, of 96 atoms whose images lie 14.5 Å apart, and corrected them likewise. That changed their energies by +0.11 eV at +3, +0.19 eV at +2, +0.10 eV at +1, −0.01 eV at 0, −0.08 eV at 0 with the hole trapped and +0.10 eV at −1. The results include those changes, while the structures, the relaxation that follows a capture and any other state's energy are the first cell's. Counting from the valence-band top, the first cell alone gave (+3/+2) at 0.15 eV; (+2/+1) at 0.38 eV; (+1/0) at 0.64 eV; (0/−1) at 0.94 eV. A still larger cell might move (+1/0) and (0/−1) by up to as much again, either way.", "At a charge of −1, it has 3 Al at 2.53 to 2.83 Å and 1 As at 2.62 Å, and one As atom has moved 1.4 Å away from it. At a charge of 0, with one unpaired electron and 43% of the atoms' spin on one Sb, it has 1 As at 2.53 Å and 3 Al at 2.58 to 2.97 Å, and one As atom has moved 1.6 Å away from it. At a charge of +1, it has 1 As at 2.60 Å and 3 Al at 2.62 to 2.67 Å, and one As atom has moved 2.3 Å away from it. At a charge of +2, with one unpaired electron and 47% of the atoms' spin on one As, it has 4 Al at 2.65 to 2.71 Å and 1 As at 3.09 Å, and one As atom has moved 2.9 Å away from it. At a charge of +3, it has 4 Al at 2.71 to 2.80 Å and 1 As at 2.80 Å, and one As atom has moved 2.8 Å away from it.", "These energies put the crystal 37 meV per atom above its competing phases of other formulas, so it is taken as level with them, which narrows the chemical potentials' range or fixes them.", "At a charge of +1 the defect can capture an electron from the conduction-band bottom, which frees 0.80 eV. The atoms then rearrange, by 25.9 amu^½ Å in mass-weighted distance, and give 0.71 eV to phonons, so the emission peaks at 0.09 eV. Of that relaxation, 0.03 eV is the correction for the cell's size, mostly for the ions' polarisation beyond it. The motion and its forces are only those within the cell. An atom moves by 1.5 Å or more, so that distance is too long if a like site lies nearer. By the forces that set off that motion, the phonons' mean energy is 12 meV, and so the Huang–Rhys factor is 58. That makes the band 0.22 eV wide at half its height in the cold, and 0.45 eV at 300 K. The two states' parabolas cross 0.00 eV up, which is the classical barrier to capture without light. Any error in HSE06's gap passes into these energies. One pair of parabolas doesn't describe so long a move, so the phonons' energy, the Huang–Rhys factor and the barrier can't be trusted. By these energies so much of what the capture frees goes to phonons that it would hardly give light, so its peak and width are only for information. In our tests in GaN, this method's emission peaks were 0.15 to 0.9 eV too low.", "That near the valence-band top, and at so high a charge, (+3/+2) and (+2/+1) may not lie in the gap at all, given the error of the correction for the cell's size.", "With the Fermi level at the valence-band top, the formation energy is 6.98 eV at a charge of −2 and 9.02 eV at −3. By these runs those charges are never stable, and in a larger cell the defect may not keep them.", "The size correction reaches 2.0 eV in the first supercell, so the energy at a charge of +3 is less sure. The charge +2 is stable by only 0.03 eV, which is within this method's error, so it may not be stable at all. Each charge's spin was chosen in PBEsol, at a k-point that splits degenerate levels, so a higher one may be the true one. Only its likeliest places were calculated, so a lower one may have been missed. At a charge of +1, +2 and +3 it has pushed one As so far that it may have taken that atom's site, and left that atom as the interstitial. The two may then cost less apart. Only the nearest neighbours are listed, so longer bonds may be left out."]}, "run_times": {"this_property": ["Our DFT code, r²SCAN single point, 2 runs (4 atoms): 5 s (96 k-points) and 9 s (392 k-points) on 4 vCPUs (AMD EPYC).", "Our DFT code, r²SCAN single point with band energies, 3 runs (4 atoms): from 5 s (96 k-points, bands at 78 k-points) to 5 s (245 k-points, bands at 4 k-points) on 4 vCPUs (AMD EPYC), summing to 15 s.", "Our DFT code, HSE06 single point with band energies (4 atoms, 245 k-points, bands at 4 k-points): 29 s on 16 vCPUs (AMD EPYC).", "Our DFT code, r²SCAN DFPT Γ-point phonons, permittivity and Born charges with their ground state (4 atoms, 216 k-points, 1,000-point k-mesh for the density and further k-points of its own for the field's response): 54 s on 4 vCPUs (AMD EPYC).", "pydefect, finite-size charge corrections, 62 runs: 2 to 3 s each on 4 vCPUs, summing to 2.1 min.", "Its runs, timed or not, include those on the perfect crystal, and any on an element, but not those behind its hull of competing phases."]}}